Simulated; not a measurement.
{"material": "amorphous Al₅₅Si₂₆P₁₉ oxide", "nominal_atomic_percent": {"Al": 19.5, "O": 64.54, "P": 6.74, "Si": 9.22}, "how_its_cells_were_made": "The learned potential PET-MAD-S 1.6 cooled 6 melts of about 99 atoms (starting temperature 3300 to 4300 K) at 74 to 94 K/ps, with its pressure corrected to DFT's, to 45% of their starting temperature, and then to 300 K in a few ps. VASP, in r²SCAN+rVV10 without spin, then relaxed each glass's atoms and volume at 0 K. Springs kept the hot anions from pairing. So fast a quench leaves more disorder than a real glass has, and the composition may really crystallise or unmix.", "cells": 6, "density": {"method": "The volume that VASP's r²SCAN+rVV10 gave after the learned potential's quench.", "known_error": "It was 4% from the measured density (root mean square) in 45 oxide glasses and dense films.", "g_per_cm3": 2.69}, "thermal_conductivity": {"method": "Calculated by the harmonic theory of Allen and Feldman, in r²SCAN+rVV10 without spin, by our plane-wave PAW DFT code. That relaxed each cell's atoms again at its volume, to 0.003 eV/Å, and found its force constants by perturbation theory, at 500 eV and Γ. They were interpolated to 4×4×4 wavevectors, with the long-ranged forces of the Born charges. A mode's diffusivity sums its couplings to the others by the heat flux, and we gave that sum's delta function a Gaussian's standard deviation of 1.5 to 1.6 meV, which is four spacings of the lower half of the modes. The modes have Bose–Einstein statistics, and the structure is frozen at every temperature. Anharmonicity, the long free paths of sound waves, any electrons' heat and a film's interfaces are left out.", "known_error": "It usually reads low, and it failed its check on films. For about 55 bulk oxide glasses at room temperature, it gave a median 0.8 of the measured value, and 0.65 to 1.1 for eight in ten. About a quarter of those were measured as diffusivities, which we multiplied by our own heat capacities. For 19 oxide and nitride films the median was 0.8 too, but that range was 0.5 to 1.6, and it predicted the changes between one laboratory's films no better than assuming none. In–Zn and In–Ga–Zn oxides read 0.45 to 0.75, and no oxide of Hf or Zr could be checked. Other temperatures are nearly unchecked, and the cold values can be much lower still, as Si₃N₄'s was at 100 K.", "numerical_tests": "In tests on three to fourteen oxide cells each, other k-points, a higher cutoff or HSE06 moved the value at 300 K by under 2%. Twice the atoms moved Al₂O₃'s by 2%, and SiO₂'s by −1 ± 8%. VASP's force constants, with our own sum, agreed within 3% in two cells.", "cautions": ["Some of these results are doubtful; see the notes after them."], "at_300_k_w_per_m_k": 0.99, "its_standard_error_over_the_cells": 0.02, "by_cell_at_300_k_w_per_m_k": {"1": 1.05, "2": 1.04, "3": 0.951, "4": 0.923, "5": 0.987, "6": 0.993}, "thermal_diffusivity_at_300_k_mm2_per_s": 0.487, "by_temperature_w_per_m_k": {"100 K": 0.454, "150 K": 0.656, "200 K": 0.802, "250 K": 0.91, "300 K": 0.99, "400 K": 1.1, "500 K": 1.16, "600 K": 1.2}, "notes_on_the_results": {"cautions": ["In cell 5, some interpolated modes away from Γ are imaginary, and are left out."]}}, "minimum_thermal_conductivity": {"method": "Cahill and Pohl's formula, for comparison, with the speeds of sound from Voigt's averages of VASP's r²SCAN+rVV10 elastic constants. For those a learned potential proposed how the ions follow a strain.", "known_error": "For about 75 oxides and nitrides, the value at 300 K was a median 1.0 times the measured one, and 0.7 to 1.6 for eight in ten. Such cells' Young's moduli average about a fifth under the measured ones, so the speeds are probably a tenth low.", "longitudinal_and_transverse_speeds_km_per_s": [6.5, 3.76], "at_300_k_w_per_m_k": 1.2, "at_high_temperature_w_per_m_k": 1.4}, "thermodynamics": {"method": "Our harmonic sums over the same r²SCAN+rVV10 modes of our DFT code, at constant volume.", "known_error": "They weren't checked against measurements. They leave out anharmonicity, expansion, the glass transition and the configurational entropy.", "heat_capacity_j_per_g_k": {"100 K": 0.253, "150 K": 0.413, "200 K": 0.549, "250 K": 0.663, "300 K": 0.756, "400 K": 0.893, "500 K": 0.984, "600 K": 1.04}, "vibrational_entropy_at_300_k_j_per_k_and_mole_of_atoms": 13.9, "zero_point_energy_mev_per_atom": 99.1}, "vibrations": {"method": "Our sums over the same harmonic r²SCAN+rVV10 modes and Allen–Feldman diffusivities of our DFT code, with the cells pooled. A participation ratio is 1 where all atoms share a mode's energy equally.", "known_error": "They weren't checked against measurements. In four cells of various glasses, VASP's wavenumbers agreed within about 5 cm⁻¹ (root mean square). So small a cell describes the lowest band poorly, and overstates a localised mode's participation ratio.", "columns": ["per cent of the modes", "their mean diffusivity in mm²/s", "per cent of the conductivity at 300 K", "their mean participation ratio at Γ", "per cent of the infrared intensity at Γ, by the Born charges of every cell"], "by_wavenumber_per_cm": {"0 to 100": [4.5, 0.934, 14.0, 0.41, 0.2], "100 to 200": [12.1, 0.692, 26.8, 0.5, 1.0], "200 to 300": [13.1, 0.543, 21.1, 0.46, 3.0], "300 to 400": [12.8, 0.442, 15.1, 0.46, 6.5], "400 to 500": [11.4, 0.349, 9.2, 0.43, 10.9], "500 to 600": [9.1, 0.337, 6.0, 0.39, 7.5], "600 to 700": [7.9, 0.3, 3.7, 0.35, 8.1], "700 to 800": [7.6, 0.232, 2.2, 0.27, 10.5], "800 to 900": [3.9, 0.137, 0.5, 0.12, 7.1], "900 to 1000": [3.7, 0.108, 0.3, 0.09, 9.3], "1000 to 1100": [6.0, 0.143, 0.5, 0.12, 16.9], "1100 to 1200": [5.6, 0.208, 0.5, 0.14, 13.0], "1200 to 1300": [2.4, 0.237, 0.2, 0.09, 6.1]}}, "dielectric_response": {"method": "Perturbation theory in r²SCAN+rVV10 by our DFT code, on a shifted 2×2×2 mesh, with the ions' part from the harmonic modes at Γ. One soft mode can dominate that part in a cell, so these are medians over every cell.", "known_error": "These weren't themselves checked against measurements. In 356 oxide cells both constants were a median 2% above those of a method in VASP, whose static constant erred by about 25% against measured oxides. That one was 1.6 to 1.8 times too high for five of nine films with much La or Zr, and only 0.4 to 0.6 of the four highest measured constants, those of Nb₂O₅, SrTa₂O₆, LaLuO₃ and a bismuth borate.", "electronic_dielectric_constant": 2.44, "static_dielectric_constant": 6.17, "mean_born_charges_e": {"Al": 2.77, "O": -1.66, "P": 3.54, "Si": 3.2}}, "run_times": ["r²SCAN+rVV10 relaxation, perturbation theory with a field and Allen–Feldman sums in our DFT code, 6 runs (98 to 101 atoms): 323 to 415 s each on 16 vCPUs (AMD EPYC)."]}